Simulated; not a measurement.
{"formula": "Cs2B12I12", "space_group": "R-3", "property": "electric field gradients and quadrupole couplings", "method": {"name": "r²SCAN+rVV10", "program": "dft", "known_error": "In our tests on 74 crystals, 83 quadrupole couplings of various elements lay typically 10% from the measured ones, and within 25% four times in five, though small ones can be far off."}, "notes": ["The gradients are for atoms at rest. Vzz is the tensor's principal value of largest size. A coupling is the size of eQVzz/h, for the isotope's tabulated quadrupole moment Q (Stone, IAEA, INDC(NDS)-0833, 2021). A site's number counts its element's sites in the structure's order.", "Spin–orbit coupling is left out, which can move the gradients at and beside I. In our tests it moved some heavy elements' by next to nothing, and Bi's in Bi₂Se₃ by over half.", "The remaining notes are on the crystal's structure and ground state.", "The gap in r²SCAN+rVV10 is typically 20 to 30% too narrow, by our tests.", "With spin–orbit coupling a gap in r²SCAN+rVV10 is usually too narrow, so it needn't be nearer the real one than the gap without."], "caution": "The crystal's structure or ground state is in some doubt; see the notes after the results.", "values": {"sites": {"Cs1": {"Vzz_1e21_V_per_m2": -0.46, "asymmetry": 0.0, "isotope": "133Cs", "quadrupole_coupling_size_MHz": 0.038, "highest_NQR_line_MHz": 0.008}, "Cs2": {"Vzz_1e21_V_per_m2": 2.73, "asymmetry": 0.0, "isotope": "133Cs", "quadrupole_coupling_size_MHz": 0.226, "highest_NQR_line_MHz": 0.048}, "B1": {"Vzz_1e21_V_per_m2": 0.53, "asymmetry": 0.11, "isotope": "11B", "quadrupole_coupling_size_MHz": 0.519, "highest_NQR_line_MHz": 0.26}, "B2": {"Vzz_1e21_V_per_m2": 0.66, "asymmetry": 0.07, "isotope": "11B", "quadrupole_coupling_size_MHz": 0.646, "highest_NQR_line_MHz": 0.323}, "B3": {"Vzz_1e21_V_per_m2": 0.66, "asymmetry": 0.02, "isotope": "11B", "quadrupole_coupling_size_MHz": 0.647, "highest_NQR_line_MHz": 0.323}, "B4": {"Vzz_1e21_V_per_m2": 0.56, "asymmetry": 0.1, "isotope": "11B", "quadrupole_coupling_size_MHz": 0.548, "highest_NQR_line_MHz": 0.275}, "I1": {"Vzz_1e21_V_per_m2": 77.6, "asymmetry": 0.11, "Vzz_axis": "towards a neighbouring B", "isotope": "127I", "quadrupole_coupling_size_MHz": 1291, "highest_NQR_line_MHz": 386}, "I2": {"Vzz_1e21_V_per_m2": 80.4, "asymmetry": 0.07, "Vzz_axis": "towards a neighbouring B", "isotope": "127I", "quadrupole_coupling_size_MHz": 1337, "highest_NQR_line_MHz": 401}, "I3": {"Vzz_1e21_V_per_m2": 80.3, "asymmetry": 0.09, "Vzz_axis": "towards a neighbouring B", "isotope": "127I", "quadrupole_coupling_size_MHz": 1336, "highest_NQR_line_MHz": 400}, "I4": {"Vzz_1e21_V_per_m2": 78.9, "asymmetry": 0.12, "Vzz_axis": "towards a neighbouring B", "isotope": "127I", "quadrupole_coupling_size_MHz": 1313, "highest_NQR_line_MHz": 393}}}, "structure": {"cell": {"a": 10.412, "c": 49.985}, "sites": [["Cs", "6c", 0, 0, 0.1263], ["Cs", "6c", 0, 0, 0.2879], ["B", "18f", 0.0233, 0.1088, 0.527], ["B", "18f", 0.0385, 0.1755, 0.4935], ["B", "18f", 0.0348, 0.9229, 0.9731], ["B", "18f", 0.0562, 0.8748, 0.0064], ["I", "18f", 0.0224, 0.7546, 0.1831], ["I", "18f", 0.0488, 0.2458, 0.5616], ["I", "18f", 0.0472, 0.2557, 0.6509], ["I", "18f", 0.0765, 0.8236, 0.9384]], "relaxed_in": "r²SCAN+rVV10", "starting_structure": "a calculated one from the Materials Project"}, "ground_state": {"method": "r²SCAN+rVV10", "program": "dft", "energy_above_hull_meV_per_atom": 0, "magnetic_order": "none"}, "notes_on_the_results": {"notes": ["By Löwdin's projections, I2's p orbital along the axis of Vzz holds 1.27 electrons, and the two across it 1.91 each on average; I3's p orbital along the axis of Vzz holds 1.26 electrons, and the two across it 1.90 each on average; I4's p orbital along the axis of Vzz holds 1.27 electrons, and the two across it 1.88 each on average. These counts move charge from anions to cations, so they compare only between sites with like neighbours, and to about 0.03 electron. In our tests such counts followed large changes of a gradient, but not always those of about 10%.", "The remaining notes are on the crystal's structure and ground state.", "The ground state's band edges weren't searched for again with spin–orbit coupling, so its gap with that may be too wide."]}, "run_times": {"this_property": ["r²SCAN+rVV10 single point with electric field gradients (52 atoms, 32 k-points): 40 s on 16 vCPUs (AMD EPYC).", "r²SCAN+rVV10 single point (52 atoms, 32 k-points): 88 s on 16 vCPUs (Intel Xeon).", "Together these used 34 vCPU-minutes."]}}